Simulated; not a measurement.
{"formula": "MgZn2N2", "space_group": "P-3m1", "property": "point defect", "of": {"defect": "Al on Zn's site"}, "method": {"name": "DD-RSH-CAM supercell at one k-point, with the atoms held where r²SCAN left them after a search in PBEsol, and corrected for its size", "program": "VASP 6.6.1, with our DFT code for the band gap and the permittivities, and pydefect 0.10.1 for the correction", "known_error": "Seventeen donors' levels were 0.19 eV from measured ones on average, but the six deeper than 0.1 eV were 0.4 off and the worst 1.7."}, "notes": ["Charges from +1 to −1 were calculated, in a supercell of 90 atoms whose images lie 9.9 Å apart. There, at one mean-value k-point, away from Γ, VASP relaxed eleven defect structures with PBEsol, and then, with r²SCAN, the best at each charge that the defect held. A relaxation stops, often at its first step in the second functional, once it is predicted to gain under 4 meV more in the first or 8 meV in the second, and that gain is counted. One that runs out of steps may have up to 50 meV left. The size correction (after Kumagai and Oba) uses a static permittivity of 18 to 59 by axis.", "Only the nearest neighbours are listed, so longer bonds may be left out.", "A shallow level's depth isn't the hybrid's own, since the model takes its mass and permittivity from the study in r²SCAN."], "caution": "Some of these results are doubtful; see the notes after them.", "values": {"host_band_gap_eV": 1.62, "stable_charges": [1, 0], "transition_levels": [{"charges": "+1/0", "above_valence_band_eV": 1.62, "below_conduction_band_eV": 0.0, "kind": "shallow donor"}]}, "structure": {"cell": {"a": 3.309, "c": 5.73}, "sites": [["Mg", "1a", 0, 0, 0], ["Zn", "2d", "1/3", "2/3", 0.3476], ["N", "2d", "1/3", "2/3", 0.7665]], "relaxed_in": "r²SCAN", "starting_structure": "a calculated one from the Alexandria database"}, "ground_state": {"method": "r²SCAN", "program": "our DFT code", "energy_above_hull_meV_per_atom": 30, "magnetic_order": "none"}, "notes_on_the_results": {"notes": ["VASP then ran DD-RSH-CAM on two of the defect's structures and on the perfect cell, with the atoms held. Those are the states that were stable in r²SCAN or might become so, and the hybrid hasn't tested any other charge. The valence-band top is the perfect cell's highest level, moved by r²SCAN's step from its k-point to the true top, and the gap of 1.6 eV is DD-RSH-CAM's by our DFT code. DD-RSH-CAM's share of exact exchange falls from 100% at short range to 14% at long range, which is the inverse of the crystal's electronic permittivity, and is half way between at 0.3 Å.", "As the Fermi level rises through the gap, the defect's charge goes from +1 to 0. (+1/0) is shallow: no deeper state of its electron was found, and a hydrogen-like model with a calculated band mass of 0.13 free-electron masses binds it by under 0.01 eV. No negative state was found to be stable in the gap.", "Counting from the valence-band top, the study from r²SCAN's energies, in HSE06's gap of 1.5 eV, has (+1/0) shallow, under 0.01 eV from the conduction-band bottom by a hydrogen-like model.", "At a charge of +1, it has 4 N at 1.90 to 1.96 Å, where Zn had 4 N at 2.02 to 2.40 Å.", "In DD-RSH-CAM some of the charge is in a band at a charge of 0, so that state is left out.", "At a charge of −1 the extra electrons spread widely from each of the search's usual starting structures that settled in PBEsol, whose conduction band lies too low. So four distorted starting structures were relaxed again at a k-point where that band lies 1.02 eV higher. The lowest structure that kept those electrons localised was relaxed in r²SCAN at the usual k-point, and kept them there too.", "These further numbers aren't settled. A state at a charge of 0 isn't counted, since some of the charge is in a band. If it is counted, then by DD-RSH-CAM's own states, at +1 and 0, (+1/0) lies 0.90 eV inside the conduction band. The energy of so spread an electron depends on the cell. At its one k-point, the perfect crystal's lowest empty level lies 1.21 eV above the conduction-band bottom, and the electron gains up to 0.25 eV by exchange with itself.", "The remaining notes are on the crystal's structure and ground state.", "At its size, the gap in r²SCAN is typically 20 to 40% too narrow, by our tests, and can be under half the real one."]}, "run_times": {"this_property": ["Our DFT code, r²SCAN DFPT permittivity and Born charges with their ground state (5 atoms, 847 k-points, further k-points of its own for the field's response): 12 s on 16 vCPUs (AMD EPYC).", "Our DFT code, RPA@r²SCAN dielectric matrix at one q-point with its ground state (5 atoms, 9 k-points, 488 empty bands, 150 eV screening cutoff): 7 s on 4 vCPUs (Intel Xeon).", "Our DFT code, DD-RSH-CAM single point (5 atoms, 320 k-points): 13 s on 16 vCPUs (Intel Xeon).", "Our DFT code, r²SCAN single point (5 atoms, 196 k-points): 4 s on 4 vCPUs (AMD EPYC).", "Our DFT code, HSE06 single point (5 atoms, 320 k-points): 12 s on 16 vCPUs (AMD EPYC).", "Our DFT code, r²SCAN single point with band energies (5 atoms, 375 k-points, bands at 4 k-points): 5 s on 4 vCPUs (AMD EPYC).", "Our DFT code, r²SCAN DFPT Γ-point phonons, permittivity and Born charges with their ground state (5 atoms, 847 k-points, further k-points of its own for the field's response): 34 s on 4 vCPUs (Intel Xeon 6975P-C).", "pydefect, finite-size charge corrections, 12 runs: 2 to 3 s each on 4 vCPUs, summing to 27 s.", "Its runs, timed or not, include those on the perfect crystal, and the semilocal search for the defect's structures."]}}